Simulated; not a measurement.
{"molecule": "SiF3Cl", "what": "The cross section and rate for the ionisation of chlorotrifluorosilane by electrons, with its polarisability, in the gas", "formula": "ClF3Si", "about": "Each species is calculated as one molecule in vacuum, in its lowest form found. Molecules are chosen to fill series, and some have never been made.", "series": ["The ions of MF3Cl, in the gas", "The ions of SiClX3, in the gas", "The ions of SiF3X, in the gas", "The ions of SiFₙCl, in the gas", "The ions of SiF₄₋ₙClₙ, in the gas"], "method": {"structure": "The lowest form found of the neutral, a singlet, from starts that the learned potential OrbMol-v2 proposed. It was relaxed in ωB97X-D3(BJ), in PySCF.", "cross_section": "The binary-encounter-Bethe (BEB) model of Kim and Rudd (Phys. Rev. A 50, 3954), a formula with no fitted constant, on the binding and kinetic energies of Hartree–Fock orbitals from PySCF 2.15.1. Those are in def2-TZVP. The level with the largest share (94%) of the orbital that ωB97X-D3(BJ)'s ion lacks is moved to ωB97M-V's vertical ionisation energy, as is any that lies above that, and the others keep Hartree–Fock's energies, which are often too deep. The rates depend strongly on those levels, so they're rougher than the peak. It's the total over all the ions that a collision gives, but leaves out excitation followed by autoionisation. Orbitals of like energies are listed together. Atoms beyond Ne have that basis uncontracted, and SBKJC core potentials, after Huo and Kim (Chem. Phys. Lett. 319, 576). Ionisation from those cores is left out.", "on_G₀W₀'s_levels": "The same sum, on ωB97X-D3(BJ)'s orbitals in that basis, with their binding energies from PySCF's G₀W₀ (density-fitted, by analytic continuation), and with no level moved. Each estimates a band of the photoelectron spectrum, without spin–orbit coupling, though beyond about 20 eV a real band often breaks up into satellites. Levels that DFT puts deeper than 40 eV only keep DFT's energies, and are marked so. A level's make-up is Löwdin's, in the free atoms' orbitals.", "dipole_and_polarisability": "ωB97M-V without its VV10 term, in PySCF, with all electrons in x2c-TZVPPall and diffuse functions. The polarisability is the electronic part alone, from the dipole in small static fields."}, "checks_against_measurements": ["On 13 measured peak cross sections of main-group molecules (etchants, CO2 and halides of Si, Ga, Ge and Sn), BEB on Hartree–Fock's levels is off by a mean of 1.54 Å² (20.6%), and it misses the limits that were set beforehand (20% in values, 50% in their differences, and 85% of those with the right sign). Its mean signed error is -9.8%, and its largest is 3.71 Å². Its differences between related molecules are 38% off, and 10 of the 11 that are clearly not zero have the right sign. On those 13, BEB on G₀W₀'s levels is off by 22.7%, and misses the limits too. On 7 more (alcohols, oxides of nitrogen and C2H2), which are too few to judge, the two are off by 12.5% and 20.6%, or 16.1% and 19.5% with a rough value for SiMe4.", "The rates, and the cross sections away from the peak, aren't checked.", "On 240 measured photoelectron bands up to 20 eV, of 50 small closed-shell molecules with no metal (matched in order), G₀W₀ is off by a mean of 0.24 eV (1.6%) and at most 1.0 eV, which passes the limit of 3% that was set beforehand. On 58 measured first bands of closed shells, many with heavy atoms, G₀W₀ is off by a mean of 0.15 eV (1.3%) and at most 0.5 eV, which passes the limit of 3% that was set beforehand. Radicals' aren't checked.", "On 16 measured polarisabilities (of hydrides, halides, three metallocenes and OsO4), ωB97M-V is off by a mean of 0.31 Å³ (3.6%), which passes the limit of 6% that was set beforehand, as do its trends. Its mean signed error is -2.2%, and its largest is 0.93 Å³. Its differences between related molecules are 11% off, and 23 of the 23 that are clearly not zero have the right sign."], "vertical_ionisation_energy_eV": {"ωB97M-V": 13.27, "PBE0-D3(BJ)": 13.17, "r²SCAN-D4": 12.99, "B2GP-PLYP-D3(BJ)": 13.28, "CCSD(T)": 13.35}, "Hartree–Fock_orbitals_[binding_eV,kinetic_eV,electrons]": [[14.0, 25.6, 4, "moved to the ionisation energy"], [16.3, 35.8, 2], [18.3, 88.6, 2], [18.8, 84.7, 4], [19.5, 81.3, 4], [20.2, 69.9, 2], [20.9, 77.1, 4], [22.9, 68.4, 2], [31.2, 14.9, 2], [44.6, 102.4, 6], [716.6, 1013.4, 6]], "BEB_cross_section_Å²": {"15 eV": 0.26, "20 eV": 1.18, "30 eV": 3.58, "50 eV": 6.13, "70 eV": 7.1, "100 eV": 7.43, "200 eV": 6.54, "500 eV": 4.18, "1000 eV": 2.63}, "its_peak": {"eV": 100, "Å²": 7.43}, "BEB_rate_coefficient_for_Maxwellian_electrons_m³_per_s": {"kT = 2 eV": {"value": 3.5e-17, "with_the_methods'_highest_and_lowest_ionisation_energies": [3.3e-17, 4.1e-17]}, "kT = 3 eV": {"value": 4.7e-16, "with_the_methods'_highest_and_lowest_ionisation_energies": [4.6e-16, 5.2e-16]}, "kT = 5 eV": {"value": 4.7e-15, "with_the_methods'_highest_and_lowest_ionisation_energies": [4.6e-15, 4.9e-15]}, "kT = 10 eV": {"value": 3.4e-14, "with_the_methods'_highest_and_lowest_ionisation_energies": [3.4e-14, 3.5e-14]}}, "on_G₀W₀'s_levels": {"G₀W₀_levels_[binding_eV,kinetic_eV,electrons,make-up]": [[13.4, 28.7, 4, "91% Cl 3p"], [15.4, 46.7, 2, "60% Cl 3p, 33% F 2p"], [16.2, 90.6, 2, "100% F 2p"], [16.8, 83.6, 4, "94% F 2p"], [17.4, 81.6, 4, "97% F 2p"], [18.2, 61.2, 2, "69% F 2p"], [18.9, 77.5, 4, "88% F 2p"], [20.8, 66.4, 2, "71% F 2p"], [26.8, 15.3, 2, "81% Cl 3s"], [38.4, 105.6, 4, "88% F 2s"], [39.2, 96.5, 2, "81% F 2s"], [674.7, 1012.8, 6, "100% F 1s", "DFT's"]], "BEB_cross_section_Å²": {"15 eV": 0.215, "20 eV": 1.44, "30 eV": 4.17, "50 eV": 6.98, "70 eV": 8.02, "100 eV": 8.34, "200 eV": 7.3, "500 eV": 4.64, "1000 eV": 2.91}, "its_peak": {"eV": 98, "Å²": 8.34}, "BEB_rate_coefficient_for_Maxwellian_electrons_m³_per_s": {"kT = 2 eV": 3.5e-17, "kT = 3 eV": 5.2e-16, "kT = 5 eV": 5.3e-15, "kT = 10 eV": 3.9e-14}, "agreement": "Its first level, at 13.43 eV, is 1% above ωB97M-V's vertical ionisation energy without its spin–orbit shift. Its peak is 12% above that on Hartree–Fock's levels, and its rate at kT = 3 eV is 9% above theirs."}, "in_ωB97M-V": {"dipole_moment_D": 0.67, "mean_polarisability_Å³": 5.33}, "atoms_in_ωB97X-D3(BJ)_Å": "Si 0.000 0.000 0.000; F -0.238 -1.113 -1.084; F -1.387 0.637 0.375; F 0.609 -0.671 1.284; Cl 1.241 1.403 -0.701", "run_times": ["ωB97X-D3(BJ) relaxations of a neutral species, with its vibrations, and its single points in four functionals and with spin–orbit coupling, and its ions at that structure, its Hartree–Fock orbitals and its dipole in small fields, in PySCF (5 atoms): 156 s on 4 vCPUs (AMD EPYC).", "ωB97X-D3(BJ) single points of a neutral and its cation, with the neutral's Hartree–Fock orbitals and G0W0 levels, in PySCF (5 atoms): 39 s on 4 vCPUs (AMD EPYC)."]}